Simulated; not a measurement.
{"formula": "LiBa2Ag4Al5", "space_group": "Amm2", "property": "electric field gradients and quadrupole couplings", "method": {"name": "r²SCAN", "program": "dft", "known_error": "In our tests on 74 crystals, 83 quadrupole couplings of various elements lay typically 10% from the measured ones, and within 25% four times in five, though small ones can be far off."}, "notes": ["The gradients are for atoms at rest. Vzz is the tensor's principal value of largest size. A coupling is the size of eQVzz/h, for the isotope's tabulated quadrupole moment Q (Stone, IAEA, INDC(NDS)-0833, 2021). A site's number counts its element's sites in the structure's order."], "structure": {"cell": {"a": 5.541, "b": 11.06, "c": 8.67}, "sites": [["Li", "2a", 0, 0, 0], ["Ba", "2a", 0, 0, 0.4062], ["Ba", "2b", 0.5, 0, 0.7476], ["Ag", "4d", 0, 0.1994, 0.8028], ["Ag", "4e", 0.5, 0.1907, 0.3497], ["Al", "2b", 0.5, 0, 0.1542], ["Al", "8f", 0.2498, 0.2049, 0.0725]], "relaxed_in": "r²SCAN", "starting_structure": "a calculated one, made by putting other elements into a structure from the Materials Project or the Crystallography Open Database and relaxing it with the learned potential PET-OMat"}, "values": {"sites": {"Li": {"Vzz_1e21_V_per_m2": 0.12, "asymmetry": 0.51, "isotope": "7Li", "quadrupole_coupling_size_MHz": 0.115, "highest_NQR_line_MHz": 0.06}, "Ba1": {"Vzz_1e21_V_per_m2": 8.14, "asymmetry": 0.63, "isotope": "137Ba", "quadrupole_coupling_size_MHz": 46.4, "highest_NQR_line_MHz": 24.7}, "Ba2": {"Vzz_1e21_V_per_m2": -8.52, "asymmetry": 0.02, "isotope": "137Ba", "quadrupole_coupling_size_MHz": 48.6, "highest_NQR_line_MHz": 24.3}, "Ag1": {"Vzz_1e21_V_per_m2": 10.4, "asymmetry": 0.43}, "Ag2": {"Vzz_1e21_V_per_m2": 6.12, "asymmetry": 0.8}, "Al1": {"Vzz_1e21_V_per_m2": 0.14, "asymmetry": 0.68, "Vzz_axis": "along a", "isotope": "27Al", "quadrupole_coupling_size_MHz": 0.482, "highest_NQR_line_MHz": 0.134}, "Al2": {"Vzz_1e21_V_per_m2": -1.0, "asymmetry": 0.41, "Vzz_axis": "at 32° to its shortest bond (to Ag)", "isotope": "27Al", "quadrupole_coupling_size_MHz": 3.54, "highest_NQR_line_MHz": 1.03}}}, "ground_state": {"method": "r²SCAN", "program": "dft", "energy_above_hull_meV_per_atom": 3, "magnetic_order": "none"}, "notes_on_the_results": {"notes": ["By Löwdin's projections, Al1's p orbital along the axis of Vzz holds 0.84 electrons, and the two across it 0.83 each on average; Al2's p orbital along the axis of Vzz holds 0.95 electrons, and the two across it 0.81 each on average. These counts move charge from anions to cations, so they compare only between sites with like neighbours, and to about 0.03 electron. In our tests an imbalance of under 0.2 electron followed the gradient poorly.", "At Li, Ba1, Ba2, Ag1 and Ag2, a coarser mesh of k-points may change the gradient by up to a quarter, or by 0.04 × 10²¹ V/m² where it is small."]}, "run_times": {"this_property": ["r²SCAN single point with electric field gradients, 2 runs (12 atoms): 10 s (360 k-points) and 29 s (720 k-points) on 16 vCPUs.", "r²SCAN single point (12 atoms, 360 k-points): 12 s on 16 vCPUs (AMD EPYC).", "Together these used 14 vCPU-minutes."]}}